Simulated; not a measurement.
{"property": "binding of a point defect to a dislocation", "host": "InP", "host_structure": "zinc-blende", "dislocation": "90° Shockley partial", "burgers_vector": "1/6⟨112⟩, 2.41 Å long", "line": "⟨110⟩", "glide_plane": "{111}", "core": "P core", "form": "glide set, with the double-period reconstruction", "defect": "Al in place of In", "series": ["Substitutes for In, and its vacancy, at the 90° Shockley partial (P core; double period) in InP, by defect", "Al in place of In at the dislocations of InP, by dislocation"], "definition": "The defect's energy in the perfect crystal less that at its best place found at the core, each over the same cell without it, so that a positive value means attraction. The defect is defined by the atoms added and removed, and may take any shape. The main value has the Fermi level at the middle of each method's own gap, and on each side the charge that HSE06 makes stable there, among those found. The cores' own bands keep their filling.", "cell": "A periodic cell of 576 atoms, 16.7 Å long along the line, has two straight dislocations of opposite sign, joined by a ribbon of intrinsic stacking fault. Each lies 20 Å from the nearest other, and the cell was strained to cancel its mean stress, except along the line. The two cores are chemically unlike, and can carry opposite charges, which shifts each one's electrostatic potential. One dislocation takes the defect.", "method": "Plane-wave PAW DFT in our DFT code, at 0 K, with no vibrations or spin–orbit coupling. Every run has a cutoff of 330 eV (the middle of its fade, and below the program's default for many elements) and Gaussian smearing of 0.01 eV. r²SCAN relaxed the structures, at its own lattice. The values in HSE06 and a dielectric-dependent r²SCAN hybrid (10.3% exact exchange, which is 1/ε∞ in r²SCAN) are single points on those. Each supercell's energy follows our DFT code's search for lower electronic states, magnetic ones included. The reference is a perfect supercell of 576 atoms with the same length along the line. Forces are under 0.02 eV/Å, at the k-point (¼, ¼, ¼). Charged cells have Kumagai and Oba's correction, with r²SCAN's static permittivity (a mean of 12.7), and the two cells are aligned by the potential at the atoms farthest from the cores. A charge counts only where our own test finds its carriers bound to the defect, and not spread through the cell or along a core. A carrier that only a hybrid's own relaxation would trap is missed.", "search": "At the core the learned potential PET-MAD made 65 relaxations, from unlike sites and from random leaps. At each charge of the main search another learned potential relaxed 45 starts. DFT relaxed 17 structures: the lowest of those and some sites picked for their strain or bonding, and at other charges its own lowest and some with a bond opened. The perfect crystal was searched likewise, with 3 in DFT.", "known_errors": "This kind of calculation missed its small check against measurements. In Si, r²SCAN binds neutral O 44% and neutral B 90% more strongly than measured, and neutral Au 53% more weakly, though measurements average over sites. A weaker check of sites, mostly against images of nitride alloys, passed with 9 of 10: in eight cases in GaN, AlN and diamond (four from one experiment) r²SCAN puts the solute on the observed side of the core, as its size alone would, and in GaN it picks the dislocation that gathers more Al, but not the one that gathers more Mg. Binding energies in other hosts, and the charge levels, are unchecked. In 15 repeats, a cell with 1.8 times the atoms changed r²SCAN's binding by 0.025 eV (3%) on average, and by up to 0.08 eV (20%) for a charged dopant in GaAs. In 5, a longer line changed it by 0.016 eV (1%) on average. In 29 random cases, two searches from different seeds, one twice as wide and neither with exchanges of atoms, gave main values within 0.05 eV in 25. For a vacancy and an interstitial in SiC they differed by 0.6 and 0.7 eV (19 and 66%). In 6 cases the energy at some charge differed by over 0.1 eV, so the other charges and the levels are less sure. On 67 bindings in 14 semiconductors, r²SCAN in VASP differed by 0.024 eV (2%) on average, and at most by 0.18 eV (43%), for Cu in InP. That leaves out five in which VASP ended in another spin state, and those in which it gave no value. In 58 tests of r²SCAN, PBEsol and RPBE on small cells, these settings gave forces within 0.5% of those at 600 eV with the default cores.", "charge": {"at_the_core": 0, "in_the_perfect_crystal": 0}, "binding_energy_eV": {"r²SCAN": 0.19, "HSE06": 0.2, "dielectric-dependent r²SCAN hybrid": 0.19}, "agreement": "All find attraction. They span 0.01 eV, or 5% of their mean size.", "by_charge": {"+2": {"r²SCAN at the core": "changes the other dislocation's bonds, probably by passing carriers to it", "r²SCAN in the perfect crystal": "leaves holes in a band"}, "0": {"r²SCAN at the core": "4 P at 2.36–2.38 Å, 0.0 μB", "r²SCAN in the perfect crystal": "4 P at 2.40 Å, 0.0 μB", "binding_eV": {"r²SCAN": 0.19, "HSE06": 0.2}}, "−1": {"r²SCAN at the core": "4 P at 2.36–2.39 Å, 1.0 μB, but not stable while the clean core is neutral, so the core itself may hold these carriers", "r²SCAN in the perfect crystal": "not calculated"}, "−2": {"r²SCAN at the core": "4 P at 2.36–2.39 Å, 0.0 μB, but not stable while the clean core is neutral, so the core itself may hold these carriers", "r²SCAN in the perfect crystal": "leaves electrons in a band"}}, "charge_levels": {"about": "Transitions between the charges that count, in eV above the perfect crystal's valence edge, so with no shallow, hydrogen-like ones. HSE06 has only the charges that r²SCAN makes stable in or near its gap, at the core or in the crystal. The core's are given only within the window in which the clean core stays neutral, as judged by the clean array's bands and by opening a bond to trap two carriers. Here it's narrowed by a deeper trap, which separate runs found by relaxing a guest's charged form without the guest.", "r²SCAN": {"crystal's_gap": 1.03, "in_the_perfect_crystal": "none found", "window": [0.49, 0.97], "at_the_core": "none found", "binding_eV_with_the_Fermi_level_at_the_window's_ends": [0.19, 0.19]}, "HSE06": {"crystal's_gap": 1.36, "in_the_perfect_crystal": "none found", "window": [0.55, 1.23], "at_the_core": "none found", "binding_eV_with_the_Fermi_level_at_the_window's_ends": [0.2, 0.2]}}, "by_place": {"about": "r²SCAN's binding at each unlike place that it relaxed, with the charge 0 there and in the perfect crystal.", "columns": ["x from the core's middle (Å)", "y", "the clean site's volume (% over the crystal's)", "nearest atoms", "binding (eV)"], "rows": [[-2.3, -6.1, -3.4, "4 P at 2.36–2.38 Å", 0.19], [-3.4, -2.6, -3.3, "4 P at 2.34–2.43 Å", 0.13], [-3.3, -2.6, -2.3, "4 P at 2.36–2.43 Å", 0.1], [-11.9, -9.3, 0.0, "4 P at 2.40–2.41 Å", 0.0, "between the dislocations"], [-0.6, 0.9, 4.4, "4 P at 2.39–2.55 Å", -0.22], [4.1, 0.9, 6.3, "4 P at 2.36–2.58 Å", -0.25]]}, "structures_in_r²SCAN": {"about": "Of the main states. Atoms are given in Å from the guest, with z along the line, and at the core y normal to {111}. The crystal's nearest neighbours are 2.56 Å apart. A Löwdin charge depends on its basis, and suits only a comparison of the two places.", "clean_core": {"period_ang": 8.35, "in_8.35_ang_of_line": {"rings_of_3_4_5_or_7_atoms": {"5": 4, "7": 8}, "atoms_without_their_four_usual_neighbours": {"P bonded to 3 In and 1 P": 4}}, "shortest_and_longest_bonds_ang": {"In–P": [2.49, 2.71], "P–P": [2.24, 2.24]}, "least_and_greatest_bond_angle_deg": [92, 133]}, "at_the_core": {"ang_from_the_core's_middle": 6.5, "side": "the extra half-plane's (compressed)", "clean_site's_Voronoi_volume_percent_over_the_crystal's": -3.4, "clean_site's_neighbours": {"P": 4}, "electron's_potential_energy_at_the_clean_site_over_the_far_atoms'_eV": -0.03, "nearest_atoms": "4 P at 2.36–2.38 Å", "ang_off_its_site": 0.04, "host_atoms_that_moved_over_0.3_bonds": 0, "Lowdin_charge_e": 0.42, "moment_added_to_the_cell_muB": 0.0, "atoms": ["Al 0.00 0.00 0.00", "P -0.01 2.36 -0.02", "P -2.26 -0.72 -0.01", "P 1.10 -0.75 -1.96", "P 1.11 -0.72 1.98", "In 3.52 0.02 -1.94", "In -2.38 -3.27 -0.02", "In 1.18 -3.28 2.07", "In -3.51 0.10 2.05", "In -3.50 0.13 -2.08", "In 1.18 -3.30 -2.08", "In 2.25 3.40 0.30", "In -1.07 3.39 2.04", "In 0.04 0.12 -4.12", "In 3.53 0.02 2.15", "In 0.04 0.12 4.15", "In -1.02 3.48 -2.07"]}, "in_the_perfect_crystal": {"nearest_atoms": "4 P at 2.40 Å", "ang_off_its_site": 0.0, "host_atoms_that_moved_over_0.3_bonds": 0, "Lowdin_charge_e": 0.41, "moment_added_to_the_cell_muB": 0.0, "relaxation_volume_from_the_cell's_pressure_ang3": -12.1, "atoms": ["Al 0.00 0.00 0.00", "P 0.00 2.40 0.00", "P -2.27 -0.80 0.00", "P 1.13 -0.80 1.97", "P 1.13 -0.80 -1.97", "In 3.58 0.00 2.06", "In -1.19 3.37 2.07", "In 1.19 -3.37 2.06", "In 3.57 0.00 -2.07", "In -3.58 0.00 2.07", "In -1.19 3.37 -2.07", "In 1.19 -3.37 -2.07", "In 2.38 3.37 0.00", "In -3.57 0.00 -2.07", "In -2.38 -3.37 0.00", "In 0.00 0.00 4.14", "In 0.00 0.00 -4.14"]}}, "run_times": ["r²SCAN relaxation of the host alone in the dipole's cell, with a search for lower electronic states, in our DFT code (576 atoms): 53 s on one H100.", "a search of a defect's sites and shapes, with the learned potential PET-MAD, 2 runs (576 atoms): 175 to 209 s each on 16 vCPUs (AMD EPYC).", "r²SCAN relaxation of the defect in the dipole's cell, with a search for lower electronic states, in our DFT code, 17 runs (576 atoms): 48 to 513 s each on one H100.", "relaxations with a learned potential, and not DFT, 7 runs (576 atoms): 2 to 9 s each on one shared H100.", "HSE06 single point of the defect in the dipole's cell, with a search for lower electronic states, in our DFT code, 2 runs (576 atoms): 121 to 125 s each on one H100.", "HSE06 single point of the host alone in the dipole's cell, with a search for lower electronic states, in our DFT code (576 atoms): 114 s on one H100.", "r²SCAN relaxation of carriers that the clean core traps, in the dipole's cell, with a search for lower electronic states, in our DFT code (576 atoms): 789 s on one H100.", "r²SCAN relaxation of carriers that the clean core traps, in the dipole's cell, with a search for lower electronic states, in our DFT code (576 atoms): 63 s on one H200.", "HSE06 single point of carriers that the clean core traps, in the dipole's cell, with a search for lower electronic states, in our DFT code (576 atoms): 121 s on one H100.", "dielectric-dependent r²SCAN hybrid single point of the defect in the dipole's cell, with a search for lower electronic states, in our DFT code (576 atoms): 165 s on one H100.", "dielectric-dependent r²SCAN hybrid single point of the host alone in the dipole's cell, with a search for lower electronic states, in our DFT code (576 atoms): 139 s on one H200.", "r²SCAN relaxation of the host alone in the perfect supercell, with a search for lower electronic states, in our DFT code (576 atoms): 46 s on one H100.", "r²SCAN relaxation of the defect in the perfect supercell, with a search for lower electronic states, in our DFT code, 3 runs (576 atoms): 49 to 65 s each on one H100.", "HSE06 single point of the defect in the perfect supercell, with a search for lower electronic states, in our DFT code (576 atoms): 124 s on one H100.", "HSE06 single point of the host alone in the perfect supercell, with a search for lower electronic states, in our DFT code (576 atoms): 111 s on one H200.", "dielectric-dependent r²SCAN hybrid single point of the defect in the perfect supercell, with a search for lower electronic states, in our DFT code (576 atoms): 165 s on one H100.", "dielectric-dependent r²SCAN hybrid single point of the host alone in the perfect supercell, with a search for lower electronic states, in our DFT code (576 atoms): 148 s on one H200."]}